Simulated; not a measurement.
{"formula": "NdPO4", "space_group": "P2_1/c", "property": "the elastic constants, and the bulk, shear and Young's moduli", "method": {"name": "small strains, starting from the crystal as relaxed in SCAN", "program": "VASP 6.6.1", "run_in": "SCAN", "as_run": ["VASP strained the relaxed crystal, in SCAN."], "in_general": "The cell is strained slightly along each independent direction, its atoms are relaxed, and the elastic constants are read from the stresses, in the ground state's own method and magnetic order. The moduli are Hill's means for a dense polycrystal at 0 K. They say how a perfect crystal gives at first, and nothing of when it yields or breaks. Our DFT code, VASP or ABINIT gives the forces and stresses, and our own scripts fit the constants to them. Outside our DFT code they also relax the atoms, and they correct VASP's stress for its cutoff.", "caveats": ["Our PAW files hold the 4f electrons of Nd in the core, as those of a trivalent ion, so its 4f moments and levels are left out unless a method treats that shell by name."]}, "notes": ["VASP strained the relaxed crystal, in SCAN."], "caution": "Some of these results are doubtful; see the notes after them.", "structure": {"cell": {"a": 6.393, "b": 6.966, "c": 8.131, "beta": 126.24}, "sites": [["Nd", "4e", 0.182, 0.1579, 0.2823], ["P", "4e", 0.3104, 0.6627, 0.1967], ["O", "4e", 0.1186, 0.6669, 0.6188], ["O", "4e", 0.1917, 0.5055, 0.2501], ["O", "4e", 0.3359, 0.6056, 0.0267], ["O", "4e", 0.4118, 0.2124, 0.1247]], "relaxed_in": "SCAN", "starting_structure": "a measured one from the Crystallography Open Database"}, "values": {"bulk_modulus_in_GPa": null, "shear_modulus_in_GPa": null, "Young's_modulus_in_GPa": null}, "notes_on_the_results": {"notes": ["Stiffness: no reliable result. Two cells with opposite strains lie on average 0.08 meV per atom lower than they would if their stress were linear in the strain, so the stresses give no reliable elastic constants. That happens where the atoms are about to shift off their places, and any strain of that kind tips them.", "A linear fit to the stresses all the same gives, in GPa, C₁₁ = 267, C₁₂ = 67.3, C₁₃ = 68.6, C₂₂ = 243, C₂₃ = 77.9, C₃₃ = 201, C₄₄ = 54.6, C₅₅ = 51.4, C₆₆ = 50.7, C₁₅ = −2.1, C₂₅ = −19.5, C₃₅ = −9.8, C₄₆ = −15.8 (atoms relaxed under strains of about 1%, x along a and y in the plane of a and b). Hill's mean of those gives a bulk modulus of 125 GPa and a shear modulus of 61.0 GPa. These numbers may be far off, and don't count as results."]}, "run_times": {"this_calculation": ["The learned potential PET-OMat, finite-difference Hessian to precondition DFT's relaxation, 9 runs (24 atoms): 10 to 12 s each on 4 vCPUs (Intel Xeon), summing to 98 s.", "VASP, SCAN relaxation in a fixed cell for the elastic constants, 9 runs (24 atoms, 72 k-points): from 9.0 min (6 steps) to 45 min (14 steps) on 16 vCPUs, summing to 3.6 h.", "Together these used 57 vCPU-hours."]}}